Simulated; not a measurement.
{"formula": "FeGaO3", "space_group": "P1", "property": "band gap", "method": {"name": "HSE06, without phonons or spin–orbit coupling", "program": "dft", "known_error": "In our tests on 44 magnetic insulators of 3d metals, HSE06 missed the measured gap, mostly an edge of absorption, by 0.7 eV on average, and was usually too wide."}, "notes": ["The least direct gap is taken within one spin.", "Excitations within a partly filled d shell can absorb light far below this gap.", "Coordinates of k are in the reciprocal axes of the conventional cell.", "The remaining notes are on the crystal's structure and ground state.", "r²SCAN+U can choose the wrong magnetic order, or give one to a crystal that really has none."], "structure": {"cell": {"a": 5.087, "b": 8.743, "c": 9.407, "alpha": 89.85, "beta": 89.83, "gamma": 89.88}, "sites": [["Fe", "1a", 0, 0, 0], ["Fe", "1a", -0.0009, 0.3124, 0.2233], ["Fe", "1a", 0.0164, 0.6845, 0.2131], ["Fe", "1a", 0.3635, 0.6221, 0.7138], ["Fe", "1a", 0.3792, 0.3068, 0.4996], ["Fe", "1a", 0.5023, 0.8062, 0.0004], ["Fe", "1a", 0.8628, 0.1855, 0.7126], ["Fe", "1a", 0.8794, 0.5032, 0.5009], ["Ga", "1a", 0.0147, 1.0001, 0.416], ["Ga", "1a", 0.3651, 0.3047, 0.917], ["Ga", "1a", 0.3734, 0.9925, 0.7241], ["Ga", "1a", 0.5035, 0.4922, 0.2249], ["Ga", "1a", 0.5108, 0.1202, 0.2141], ["Ga", "1a", 0.5149, 0.8071, 0.4161], ["Ga", "1a", 0.8633, 0.5011, 0.9162], ["Ga", "1a", 0.8736, 0.8155, 0.7242], ["O", "1a", 0.0326, 0.6544, 0.6194], ["O", "1a", 0.0316, 0.3216, 0.5875], ["O", "1a", 0.0353, 0.9914, 0.6134], ["O", "1a", 0.1716, 0.4772, 0.3432], ["O", "1a", 0.1747, 0.8217, 0.3571], ["O", "1a", 0.175, 0.1418, 0.8482], ["O", "1a", 0.2039, 0.4833, 0.8574], ["O", "1a", 0.2127, 0.1613, 0.3475], ["O", "1a", 0.2083, 0.8316, 0.8408], ["O", "1a", 0.3442, 0.9836, 0.0908], ["O", "1a", 0.3465, 0.6515, 0.1178], ["O", "1a", 0.3507, 0.3115, 0.1148], ["O", "1a", 0.5318, 0.1535, 0.6187], ["O", "1a", 0.5366, 0.8168, 0.6134], ["O", "1a", 0.5333, 0.4852, 0.5901], ["O", "1a", 0.6656, 0.3304, 0.3424], ["O", "1a", 0.6749, 0.9859, 0.3542], ["O", "1a", 0.6756, 0.6657, 0.8479], ["O", "1a", 0.7025, 0.6418, 0.3486], ["O", "1a", 0.7043, 0.3229, 0.8565], ["O", "1a", 0.7079, 0.9754, 0.8409], ["O", "1a", 0.8396, 0.1505, 0.119], ["O", "1a", 0.8407, 0.4934, 0.1133], ["O", "1a", 0.8464, 0.8209, 0.0893]], "relaxed_in": "r²SCAN+U (U = 2.5 eV on Fe)", "starting_structure": "a calculated one from the Materials Project"}, "values": {"band_gap_eV": 3.57, "gap_type": "indirect, but nearly direct", "valence_top_at": "Γ", "conduction_bottom_at": "zone-boundary point k = (0.5, 0.5, 0)", "least_direct_gap_eV": 3.58, "least_direct_gap_at": "Γ", "sizes_of_the_largest_moments_within_atomic_spheres_μB": {"Fe": 3.95, "O": 0.24}}, "measured": ["Measured on GaFeO3 (Pna21): band gap 2.7 eV (approximate value, photocatalyst sample).", "Measured on GaFeO3 (rhombohedral, R3c): band gap 2.26 eV (film, nanostructure, UV-vis absorption).", "Measured on GaFeO3 (orthorhombic Pna21): band gap 2.2 eV (powder, 300 K, UV-vis diffuse reflectance).", "Measured on GaFeO3 (Pc2_1n, Pna21): ordered moment 4.5 μB (for Fe, Fe2 site).", "Measured on GaFeO3 (Pc2_1n, Pna21): ordered moment 3.9 μB (for Fe, Fe1 site).", "Measured on GaFeO3 (Pna21): ordered moment 4.5 μB (for Fe, Fe2 site)."], "ground_state": {"method": "r²SCAN+U", "program": "dft", "energy_above_hull_meV_per_atom": 15, "band_gap_eV": 2.54, "magnetic_order": "ferrimagnetic"}, "notes_on_the_results": {"notes": ["Both edges belong to the spin of the positive moments.", "The remaining notes are on the crystal's structure and ground state.", "Another structure of this formula, one from the Materials Project in space group Pna2_1, lies 5 meV per atom below the crystal.", "Its opposed Fe moments are equal, as in an antiferromagnet, and it counts as ferrimagnetic only because no symmetry relates their sites."]}, "run_times": {"this_property": ["HSE06 single point with band energies (40 atoms, 16 k-points, bands at 4 k-points, spin-polarised): 82 s on 16 vCPUs (AMD EPYC)."]}}